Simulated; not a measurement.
{"formula": "C11H11BrN2O2", "space_group": "P2_1", "property": "band gap", "method": {"name": "HSE06, without phonons or spin–orbit coupling, but for the values that name the coupling", "program": "dft", "known_error": ""}, "notes": ["Coordinates of k are in the reciprocal axes of the conventional cell."], "values": {"band_gap_eV": 2.44, "gap_type": "direct", "valence_top_at": "zone-boundary point k = (0.5, 0, 0)", "conduction_bottom_at": "zone-boundary point k = (0.5, 0, 0)", "least_direct_gap_eV": 2.44, "band_gap_with_spin_orbit_eV": 2.44}, "structure": {"cell": {"a": 5.089, "b": 16.326, "c": 6.547, "beta": 108.14}, "sites": [["C", "2a", 0.0404, 0, 0.3394], ["C", "2a", 0.1236, 0.914, 0.4051], ["C", "2a", 0.1017, 0.0436, 0.1817], ["C", "2a", 0.1258, 0.5529, 0.5762], ["C", "2a", 0.1208, 0.3542, 0.6524], ["C", "2a", 0.1557, 0.6285, 0.6916], ["C", "2a", 0.2496, 0.5441, 0.4163], ["C", "2a", 0.3082, 0.6939, 0.6502], ["C", "2a", 0.3017, 0.3574, 0.8827], ["C", "2a", 0.4004, 0.61, 0.3775], ["C", "2a", 0.4301, 0.6844, 0.4906], ["H", "2a", 0.0215, 0.1655, 0.0699], ["H", "2a", 0.0471, 0.2918, 0.6104], ["H", "2a", 0.2282, 0.911, 0.5789], ["H", "2a", 0.2243, 0.0272, 0.0799], ["H", "2a", 0.2731, 0.894, 0.3264], ["H", "2a", 0.2567, 0.3691, 0.5562], ["H", "2a", 0.2325, 0.4884, 0.3233], ["H", "2a", 0.335, 0.7502, 0.7418], ["H", "2a", 0.3853, 0.4179, 0.9341], ["H", "2a", 0.4637, 0.3113, 0.9179], ["H", "2a", 0.4449, 0.2326, 0.5448], ["O", "2a", 0.341, 0.1593, 0.8301], ["O", "2a", 0.4532, 0.0308, 0.8558], ["N", "2a", 0.016, 0.6204, 0.8369], ["N", "2a", 0.4569, 0.0997, 0.7794], ["Br", "2a", 0.0909, 0.3315, 0.0842]], "relaxed_in": "r²SCAN+rVV10", "starting_structure": "a measured one from the Crystallography Open Database"}, "ground_state": {"method": "r²SCAN+rVV10", "program": "dft", "energy_above_hull_meV_per_atom": 329, "band_gap_eV": 1.69, "magnetic_order": "none"}, "notes_on_the_results": {"notes": ["Spin–orbit coupling doesn't change the gap in r²SCAN on this structure, and so is taken not to change HSE06's.", "The remaining notes are on the crystal's structure and ground state.", "Its volume ends 7% smaller than in the measured structure from which it began. The calculation leaves out thermal and zero-point expansion."]}, "run_times": {"this_property": ["HSE06 single point with band energies (54 atoms, 20 k-points, bands at 6 k-points): 43 s on 32 vCPUs (Intel Xeon).", "r²SCAN single point, 2 runs (54 atoms): 18 s (20 k-points) and 31 s (80 k-points) on 16 vCPUs (Intel Xeon).", "r²SCAN single point with band energies, 2 runs (54 atoms, 20 k-points): 16 s (bands at 5 k-points) and 35 s (bands at 56 k-points) on 16 vCPUs (Intel Xeon).", "r²SCAN+SOC single point with band energies (54 atoms, 20 k-points, with a search for the band edges over many further k-points): 3.5 min on 16 vCPUs (Intel Xeon).", "Together these used 1.8 vCPU-hours.", "Of these, the runs added for a study of the band edges with spin–orbit coupling (methods run: r²SCAN, r²SCAN+SOC) used 83 vCPU-minutes.", "A calculation may also rest on runs that weren't added for it."]}}